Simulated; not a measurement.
{"formula": "SrY2O4", "space_group": "Fd-3m", "property": "point defect", "of": {"defect": "Sr vacancy"}, "method": {"name": "r²SCAN supercell at one k-point, searched from several starting structures in PBEsol, corrected for its size, and set against HSE06's band edges", "program": "VASP 6.6.1, with our DFT code for the band edges and the permittivity, and pydefect 0.10.1 for the correction", "known_error": "This sort of defect wasn't checked systematically, but donors' levels deeper than 0.1 eV were 0.4 eV from measured ones on average, and anion vacancies' 0.6 eV, and localised holes were up to 0.8 eV too deep; formation energies were 0.5 eV off for Schottky and Frenkel pairs, nearly all in halides, and a like calculation of neutral oxygen vacancies was 0.8 eV off."}, "notes": ["At a charge of 0 or above, the vacancy's holes can bond the anions around it in many ways. So further starting structures brought those anions together, or moved one towards the empty site. The most promising new structures, if any, were also relaxed in r²SCAN, and count where it finds them clearly lower. A still lower one isn't ruled out.", "The remaining notes are on the crystal's structure and ground state.", "The gap in r²SCAN is typically 20 to 30% too narrow, by our tests."], "caution": "Some of these results are doubtful; see the notes after them.", "structure": {"origin_choice": 2, "cell": {"a": 9.78}, "sites": [["Sr", "8a", 0.125, 0.125, 0.125], ["Y", "16d", 0.5, 0.5, 0.5], ["O", "32e", 0.2669, 0.2669, 0.2669]], "relaxed_in": "r²SCAN", "starting_structure": "a calculated one from the Open Quantum Materials Database"}, "values": {"host_band_gap_eV": 5.28, "stable_charges": null, "transition_levels": [{"charges": "+4/+3", "above_valence_band_eV": 0.37, "below_conduction_band_eV": 4.91}, {"charges": "+3/+2", "above_valence_band_eV": null, "below_conduction_band_eV": null}, {"charges": "+2/+1", "above_valence_band_eV": null, "below_conduction_band_eV": null}, {"charges": "+1/0", "above_valence_band_eV": null, "below_conduction_band_eV": null}, {"charges": "0/-1", "above_valence_band_eV": null, "below_conduction_band_eV": null}, {"charges": "-1/-2", "above_valence_band_eV": 1.8, "below_conduction_band_eV": 3.48, "kind": "hole localised at the defect"}], "formation_energy_with_fermi_level_at_valence_band_top_eV": {"+4": 2.31, "+3": 2.68, "+2": null, "+1": 4.19, "0": null, "-1": 5.75, "-2": 7.55}, "formation_energy_with_fermi_level_in_mid_gap_eV": 2.28, "growth_for_these_energies": {"favours_the_defect": "most", "chemical_potentials_from_elements_at_0_K_eV": {"Sr": -4.85}, "in_equilibrium_with": ["the phases into which the crystal would decompose, in its place", "O₂ gas at 1000 K and 1 bar", "solid SrO from the Materials Project"]}, "opposite_growth": {"chemical_potentials_from_elements_at_0_K_eV": {"Sr": 0.0}, "in_equilibrium_with": ["the phases into which the crystal would decompose, in its place", "elemental Sr"], "adds_to_formation_energy_eV": 4.85}, "unpaired_electrons": {"+4": 0, "+3": 1, "+2": 0, "+1": 1, "0": 0, "-1": 1, "-2": 0}, "capture_of_a_carrier": {"charge_before": -1, "captures": "electron", "zero_phonon_line_eV": 3.48, "relaxation_energy_eV": 1.22, "mean_phonon_energy_meV": 48, "huang_rhys_factor": 25.4, "classical_barrier_to_nonradiative_capture_eV": 1.04, "emission_peak_if_radiative_eV": 2.26, "emission_width_at_300_K_eV": 0.67}}, "ground_state": {"method": "r²SCAN", "program": "our DFT code", "energy_above_hull_meV_per_atom": 26, "magnetic_order": "none"}, "notes_on_the_results": {"notes": ["Charges from +4 to −2 were calculated, in a supercell of 56 atoms whose images lie 9.8 Å apart. There, at one mean-value k-point, away from Γ, VASP relaxed 23 defect structures with PBEsol, and then, with r²SCAN, the best at each charge that the defect held. A relaxation stops, often at its first step in the second functional, once it is predicted to gain under 4 meV more in the first or 8 meV in the second, and that gain is counted. One that runs out of steps may have up to 50 meV left. The size correction (after Kumagai and Oba) uses a static permittivity of 13.0.", "Aligned by the mean electrostatic potential, HSE06's valence-band top lies 0.72 eV below r²SCAN's, and its conduction-band bottom 0.19 eV above r²SCAN's, whose gap is 4.36 eV with the supercell's settings. Unless it is said below, a deep level stays put while those edges move, so its depth changes by that edge's shift.", "The charges' crossing (+1/−2) lies 1.12 eV above the valence-band top. At the level (−1/−2) the hole is localised on a single O (one with 3 Y neighbours). Its energy is taken from the orbital that it empties, in the distorted cell with that orbital filled, since r²SCAN would spread it out, and moves with the valence-band top from r²SCAN to HSE06.", "At a charge of −2, its 4 nearest O (at first 2.40 Å away) move about 0.1 Å outwards. At a charge of +1, with one unpaired electron and 77% of the atoms' spin on two O, one O atom nearby moves 4.2 Å, into the empty site, and then has 1 O at 1.38 Å. At a charge of +3, with one unpaired electron and 70% of the atoms' spin on two O, one O atom nearby moves 2.8 Å, into the empty site, and then has 2 O at 1.35 to 1.42 Å. At a charge of +4, one O atom nearby moves 3.2 Å, into the empty site, and then has 2 O at 1.41 to 1.49 Å, while one other O atom moves 3.0 Å, and 4 atoms have between them formed 3 O–O bonds of 1.41 to 1.49 Å. At a charge of −1 the defect has the localised hole. 77% of its orbital is on one O. The O's 3 bonds to Y, of 2.20 Å, lengthen by 0.16 Å.", "At a charge of +2 it or the atoms near it can rearrange, but the best such structure that was found misses being stable by 0.33 eV where it comes nearest: one O atom nearby moves 3.3 Å, into the empty site, and then has 1 O at 1.36 Å.", "These energies put the crystal 16 meV per atom above its competing phases of other formulas, which is within the functional's error, so it is taken as level with them, which narrows the chemical potentials' range or fixes them.", "At a charge of −1 the defect can capture an electron from the conduction-band bottom, which frees 3.48 eV. The atoms then move, by 2.5 amu^½ Å in mass-weighted distance, and give 1.22 eV to phonons, so the emission peaks at 2.26 eV. Of that relaxation, 0.41 eV is the correction for the cell's size, mostly for the ions' polarisation beyond it. The motion and its forces are only those within the cell. By the forces that set off that motion, the phonons' mean energy is 48 meV, and so the Huang–Rhys factor is 25. That makes the band 0.57 eV wide at half its height in the cold, and 0.67 eV at 300 K. The two states' parabolas cross 1.0 eV up, which is the classical barrier to capture without light. Any error in HSE06's gap passes into these energies. Stiff modes rule the phonons' mean energy, so the Huang–Rhys factor is a lower bound. In our tests in GaN, this method's emission peaks were 0.15 to 0.9 eV too low.", "The closed shell at a charge of +2 came out unstable beside a stable open one, from whose structure it wasn't started. So a lower form or spin of it may have been missed, and its energy and levels aren't settled. The closed shell at a charge of 0 came out unstable beside a stable open one, from whose structure it wasn't started. So a lower form or spin of it may have been missed, and its energy and levels aren't settled. By this method a hole also traps itself in the perfect crystal, by 0.41 eV, so no more than the rest of its depth binds it to the defect.", "These numbers aren't settled, and are only for information. The charges that came out stable are +4, +3, +1, −1 and −2. With the Fermi level at the valence-band top, the formation energy came out at 3.77 eV at a charge of +2 and 5.50 eV at 0. Counted from the valence-band top, the runs put the level (+3/+1) at 0.76 eV and the level (+1/−1) at 0.78 eV.", "O₂ is taken as no richer than at 1000 K and 1 bar, and all else is at 0 K. With the Fermi level less than 1.50 eV below the conduction-band bottom its energy is below zero, so it would form until it had pushed the Fermi level back.", "The level (+4/+3) lies inside r²SCAN's own valence band, and would leave the gap if it moved with that edge to HSE06's. By this method, the last hole at a charge of +4 is bound hardly more deeply, if at all, than one that traps itself in the perfect crystal, which gains 0.41 eV with its self-interaction avoided. So it may belong or pass to the host, and that charge may not be stable. Its structure at a charge of 0 isn't described here, and may differ by bonds that are broken or made. Only the nearest neighbours are listed, so longer bonds may be left out. HSE06 often makes so wide a gap too narrow, by a few tenths of an eV or, in the widest, by over 2 eV, so levels may lie further from one edge or both than is given, and one just inside the true gap may be missed. The edges' error also passes into the formation energies of charged states, and of those with a shallow or localised carrier.", "The remaining notes are on the crystal's structure and ground state.", "The crystal lies 26 meV per atom above another structure of this formula, a measured one (COD 2002282) in space group Pnma."]}, "run_times": {"this_property": ["Our DFT code, r²SCAN single point (14 atoms, 4×4×4 k-mesh): 7 s on 4 vCPUs (AMD EPYC).", "Our DFT code, HSE06 single point with band energies (14 atoms, 3×3×3 k-mesh, bands at 1 k-point): 18 s on 16 vCPUs (AMD EPYC).", "Our DFT code, r²SCAN single point with band energies (14 atoms, 5×5×5 k-mesh, bands at 4 k-points): 9 s on 4 vCPUs (AMD EPYC).", "Our DFT code, r²SCAN DFPT Γ-point phonons, permittivity and Born charges with their ground state (14 atoms, 4×4×4 k-mesh, further k-points of its own for the field's response): 29 s on 16 vCPUs (AMD EPYC).", "pydefect, finite-size charge corrections, 26 runs: 2 s each on 4 vCPUs, summing to 52 s.", "Its runs, timed or not, include those on the perfect crystal, and any on an element, but not those behind its hull of competing phases."]}}